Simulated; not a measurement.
{"formula": "SrWN3", "space_group": "C2/m", "property": "effective masses", "method": {"name": "r²SCAN without spin–orbit coupling or phonons, as the bare bands' conductivity masses, averaged over each edge's carriers at 300 K", "program": "The DFT code and BoltzTraP2 26.3.1", "known_error": "In our tests against HSE06 with spin–orbit coupling, r²SCAN's mean masses were 8% off for the electrons of 12 semiconductors and 13% off for the holes of nine, which were mostly too light."}, "notes": ["A carrier's mass is the harmonic mean over directions.", "The distance to the next band is the least at one k-point, among the states within 0.1 eV of the edge.", "Coordinates of k are in the reciprocal axes of the conventional cell.", "The remaining notes are on the crystal's structure and ground state.", "The gap in r²SCAN is typically 20 to 30% too narrow, by our tests."], "values": {"electron_mass_mₑ": 1.3, "electron_masses_by_direction_mₑ": {"at 10° from a": 0.86, "along b": 1.1, "at 10° from the normal to the ab plane": 3.1}, "electron_density_of_states_mass_mₑ": 2.1, "effective_density_of_conduction_states_at_300_K_per_cm3": 7.9e+19, "conduction_bottom_at": "zone-boundary point k = (0.5, 0.5, 0)", "distance_to_the_next_conduction_band_eV": 0.65, "hole_mass_mₑ": 1.9, "hole_masses_by_direction_mₑ": {"at 5° from a": 0.92, "along b": 3.8, "at 5° from the normal to the ab plane": 4.7}, "hole_density_of_states_mass_mₑ": 4.2, "effective_density_of_valence_states_at_300_K_per_cm3": 2.2e+20, "valence_top_at": "zone-boundary point k = (0.5, 0.5, −0.5)", "distance_to_the_next_valence_band_eV": 0.48}, "structure": {"cell": {"a": 12.266, "b": 3.813, "c": 6.681, "beta": 103.6}, "sites": [["Sr", "4i", 0.1171, 0, 0.3356], ["W", "4i", 0.348, 0, 0.1301], ["N", "4i", 0.1796, 0, 0.9758], ["N", "4i", 0.3458, 0, 0.3947], ["N", "4i", 0.5022, 0, 0.1067]], "relaxed_in": "r²SCAN", "starting_structure": "a calculated one from the Alexandria database"}, "ground_state": {"method": "r²SCAN", "program": "dft", "energy_above_hull_meV_per_atom": 71, "magnetic_order": "none"}, "notes_on_the_results": {"notes": ["The remaining notes are on the crystal's structure and ground state.", "Another structure of this formula, one from the Materials Project in space group P1, lies 20 meV per atom below the crystal."]}, "run_times": {"this_property": ["r²SCAN single point with band energies (10 atoms, 72 k-points, bands at 113 k-points): 15 s on 4 vCPUs (AMD EPYC).", "r²SCAN single point with band energies, 4 runs (10 atoms, 72 k-points): from 6 s (bands at 264 k-points) to 11 s (bands at 320 k-points) on 16 vCPUs (AMD EPYC), summing to 34 s.", "BoltzTraP2, band interpolation and Boltzmann transport (10 atoms, 3 bands, 628 irreducible k-points): 10 s on 4 vCPUs (AMD EPYC).", "Together these used 11 vCPU-minutes."]}}